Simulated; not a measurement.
{"material": "amorphous Sb₄₄As₁₆Te₄₀", "family": "infrared chalcogenide glasses", "design": {"base": "Sb", "second": "As", "second_percent": 16, "third": "Te", "third_percent": 40, "fourth": null, "fourth_percent": 0}, "nominal_atomic_percent": {"As": 16.0, "Sb": 44.0, "Te": 40.0}, "method": "One cell of this glass, which learned potentials quenched from the melt and DFT then relaxed. One cell's values scatter about the glass's. The melts were cooled under a load, which was chosen to bring six trial glasses near their measured densities. So fast a quench leaves more disorder than a real glass has, and the composition may really crystallise or unmix. VASP then calculated the cells in r²SCAN+rVV10 at one k-point, without spin. A cell counts as relaxed if no force is over 0.15 eV/Å. A learned potential proposes how the ions follow a strain or a field, and directions in which it slides are pinned. That can leave one cell's modulus a fifth too high. The moduli are Voigt's averages, an upper bound. Neighbours are counted within 0.4 Å of the sum of their covalent radii but not across four-membered rings, and their means are over the atoms. The mean bond length averages each kind of bond's median. The formation energy is from the elements' crystals and molecules, whose runs had their own cutoff and k-meshes, with no correction. The electrons' responses are plain r²SCAN's. The spectrum is of independent electrons on a finer mesh, with the empty bands raised by HSE06's shift. Tauc's line is fitted where α is 100,000 to 400,000 per cm. The index is at 1550 nm, from that spectrum alone. The index leaves out the defects' absorption, below the Tauc gap or under 0.25 eV in r²SCAN. A nearly gapless cell's index can be a fifth from the others'.", "check_against_measurements": {"summary": "Against measurements on chalcogenide films and glasses, this method's mean error, and its root-mean-square error in a change, were: density 3% low and 4% (32 cases, and 1 with no value); Young's modulus 14% low and 20% (32 cases); index 7% high and 11% (18 cases); dielectric constant κ 4% high and 24% (8 cases, and 2 with no value); Tauc gap 22% low and 29% (27 cases). Over amorphous materials of all sorts, they were 1% high and 2% for 50 bond lengths, and 1% high and 13% for 53 coordination numbers. Between like materials the Tauc gap did no better than predicting no change. There were too few cases to judge dielectric constant κ. No formation energy or thermal conductivity was compared.", "properties": {"density": {"bar": "met", "least_change_taken_as_resolved": "10%"}, "Young's modulus": {"bar": "missed, with an error in a change of 20%, against a bar of 13% and 44% for predicting no change", "least_change_taken_as_resolved": "22%"}, "refractive index": {"bar": "missed, with an error in a change of 11%, against a bar of 3.5% and 22% for predicting no change", "least_change_taken_as_resolved": "13%"}, "mean bond length": {"bar": "missed, with an error in a change of 2.7% among films, against a bar of 2% and 22% for predicting no change", "least_change_taken_as_resolved": "4%"}, "mean coordination number": {"bar": "missed, with an error in a change of 13% (15% among films), against a bar of 10% and 69% for predicting no change", "least_change_taken_as_resolved": "17%"}}, "failed": {"Tauc gap, between like materials": "an error in a change of 29%, against a bar of 9% and 24% for predicting no change"}}, "atoms_in_the_cell": {"As": 16, "Sb": 44, "Te": 40}, "density_g_per_cm3": 5.787, "youngs_modulus_gpa": 21.069, "mean_coordination": 2.68, "mean_bond_length_angstrom": 2.812, "formation_energy_ev_per_atom": 0.058, "bulk_modulus_gpa": 18.963, "shear_modulus_gpa": 8.012, "failures": [], "structure_from_the_learned_potential": {"cubic_cell_side_angstrom": 14.695, "positions_angstrom": {"As": [[3.209, 14.076, 12.467], [3.93, 0.238, 6.093], [13.832, 5.185, 8.01], [12.515, 11.5, 1.538], [4.089, 2.933, 13.951], [13.849, 0.18, 6.238], [1.668, 8.446, 14.543], [8.136, 1.209, 0.819], [13.066, 4.02, 5.991], [7.494, 10.109, 1.232], [6.062, 13.669, 6.054], [9.675, 2.864, 14.433], [10.257, 4.39, 1.625], [7.027, 0.208, 13.542], [10.457, 8.906, 11.199], [3.816, 6.142, 10.021]], "Sb": [[9.175, 1.921, 10.29], [1.566, 5.993, 13.382], [3.435, 13.576, 2.412], [10.621, 5.171, 5.35], [13.238, 9.287, 0.165], [11.391, 5.621, 9.209], [3.636, 11.642, 9.358], [0.902, 12.918, 10.05], [4.963, 11.216, 6.703], [10.257, 6.745, 0.18], [7.411, 6.171, 8.2], [10.286, 13.838, 4.074], [6.741, 2.38, 11.927], [11.987, 1.859, 7.134], [12.978, 4.094, 1.699], [12.486, 12.895, 7.435], [6.064, 10.309, 3.57], [11.67, 13.122, 14.11], [7.554, 1.454, 6.901], [5.553, 5.9, 5.95], [5.706, 4.266, 9.573], [7.395, 2.122, 4.071], [1.673, 3.403, 0.27], [14.02, 7.635, 6.868], [4.249, 8.142, 0.377], [8.827, 12.651, 9.721], [2.438, 9.321, 4.564], [4.529, 0.393, 14.539], [7.527, 10.336, 7.656], [5.293, 12.437, 11.615], [1.393, 2.66, 4.912], [10.38, 10.608, 2.944], [14.046, 9.321, 9.319], [13.09, 14.657, 3.679], [2.112, 10.481, 12.845], [13.913, 6.032, 3.851], [3.12, 1.675, 11.07], [0.646, 2.256, 12.481], [13.564, 2.065, 9.623], [7.572, 4.43, 13.812], [14.181, 11.932, 3.598], [4.924, 3.299, 6.997], [0.392, 14.471, 13.962], [6.811, 8.143, 12.04]], "Te": [[6.25, 14.193, 9.6], [8.036, 9.037, 5.165], [9.694, 14.05, 7.042], [2.324, 7.678, 6.829], [2.439, 9.195, 10.287], [9.378, 13.526, 1.074], [10.26, 1.975, 3.774], [13.324, 5.681, 14.084], [12.715, 7.305, 11.134], [12.592, 1.018, 0.013], [2.135, 3.727, 7.449], [11.334, 10.553, 9.302], [1.35, 0.776, 1.783], [8.098, 10.861, 11.891], [4.115, 1.898, 3.998], [0.163, 8.589, 3.049], [10.654, 9.864, 13.725], [1.715, 0.605, 8.798], [11.998, 10.753, 5.304], [8.817, 6.228, 11.471], [7.487, 7.498, 0.692], [5.19, 10.85, 0.145], [1.836, 5.012, 3.488], [5.576, 3.841, 1.215], [1.725, 11.548, 1.412], [1.301, 5.392, 10.545], [6.801, 13.351, 3.559], [9.657, 14.319, 11.894], [5.881, 8.513, 9.2], [4.587, 6.056, 12.53], [10.841, 7.525, 6.917], [2.349, 13.128, 5.062], [7.43, 5.024, 4.043], [14.031, 10.879, 12.583], [11.45, 3.294, 11.291], [4.443, 7.752, 3.223], [9.274, 3.778, 7.522], [12.858, 14.077, 10.238], [0.446, 11.516, 7.594], [11.171, 7.812, 2.661]]}}, "structure_relaxed_by_dft": {"cubic_cell_side_angstrom": 14.957, "positions_angstrom": {"As": [[3.458, 14.497, 12.842], [3.982, 0.188, 5.985], [13.975, 5.407, 8.159], [12.737, 11.62, 1.721], [4.261, 3.452, 13.868], [14.208, 0.304, 6.561], [1.701, 8.421, 14.917], [8.372, 1.235, 0.814], [13.212, 4.143, 6.187], [7.398, 10.194, 1.494], [6.144, 13.959, 6.207], [9.985, 2.921, 14.819], [10.437, 4.441, 1.823], [7.202, 0.551, 13.697], [10.458, 9.414, 11.506], [3.81, 6.19, 9.938]], "Sb": [[9.546, 2.057, 10.518], [1.058, 6.285, 13.347], [3.396, 13.583, 2.196], [10.774, 5.26, 5.51], [13.345, 9.449, 0.223], [11.57, 5.781, 9.366], [3.802, 12.023, 9.829], [1.078, 13.139, 10.333], [5.069, 11.566, 7.088], [10.105, 6.843, 0.497], [7.45, 6.198, 7.999], [10.685, 14.043, 4.22], [7.049, 2.639, 12.071], [12.24, 1.912, 7.367], [13.161, 4.145, 1.788], [13.024, 13.153, 7.695], [5.915, 10.49, 3.775], [11.839, 13.161, 14.544], [7.873, 1.247, 6.954], [5.538, 5.616, 5.859], [5.773, 4.407, 9.562], [7.726, 1.973, 4.08], [1.827, 3.918, 14.956], [14.024, 7.851, 6.975], [4.267, 7.856, 0.361], [9.227, 13.306, 10.252], [2.318, 9.322, 4.673], [4.74, 0.948, 14.757], [7.666, 10.476, 7.733], [5.493, 13.016, 11.965], [1.562, 2.495, 4.691], [10.52, 10.468, 2.73], [14.049, 9.386, 9.529], [13.463, 14.876, 4.004], [2.057, 10.647, 13.47], [14.174, 5.956, 3.972], [3.118, 1.798, 11.334], [0.66, 2.357, 12.812], [13.848, 2.081, 9.801], [8.055, 4.595, 13.962], [14.228, 12.013, 3.947], [5.013, 3.098, 7.101], [0.425, 14.794, 14.251], [6.253, 8.802, 11.452]], "Te": [[6.629, 14.619, 9.919], [7.989, 9.172, 5.226], [9.908, 14.135, 6.989], [2.015, 7.703, 6.935], [2.893, 9.545, 10.844], [9.343, 13.699, 0.866], [10.567, 1.946, 3.844], [13.336, 5.759, 14.419], [12.842, 7.447, 11.291], [12.902, 0.734, 0.341], [2.209, 3.494, 7.289], [11.44, 10.646, 9.296], [1.74, 0.873, 1.556], [8.39, 11.221, 11.916], [4.282, 1.76, 3.888], [0.06, 8.595, 3.148], [10.648, 10.109, 14.517], [1.867, 0.582, 9.058], [11.806, 11.17, 5.315], [8.739, 7.345, 11.263], [7.571, 7.606, 1.775], [5.326, 10.43, 14.764], [1.866, 5.057, 3.541], [5.882, 4.207, 0.874], [1.54, 11.567, 1.658], [1.775, 4.731, 10.468], [7.066, 13.283, 3.867], [10.076, 0.008, 12.378], [5.666, 8.573, 8.576], [4.931, 6.41, 12.376], [10.814, 7.607, 7.108], [2.553, 13.241, 4.865], [7.589, 4.823, 4.061], [14.249, 10.902, 12.849], [11.851, 3.39, 11.519], [4.388, 7.796, 3.342], [9.343, 3.812, 7.597], [13.154, 14.31, 10.398], [0.63, 11.821, 7.85], [11.48, 7.804, 2.828]]}}, "run_times": ["melt and quench on a learned NEP in LAMMPS, and an anneal on PET-MAD-S 1.6, 6 runs (100 atoms): 1,176 to 1,473 s each on 4 vCPUs (AMD EPYC).", "r²SCAN+rVV10 relaxation in VASP, 6 runs (100 atoms): 639 to 1,209 s each on 16 vCPUs (AMD EPYC, Intel Xeon).", "r²SCAN response to a field in VASP, with no result, 3 runs: 116 to 26,235 s each on 16 vCPUs (AMD EPYC).", "r²SCAN+rVV10 elastic constants in VASP, 6 runs (100 atoms): 1,083 to 1,861 s each on 16 vCPUs (AMD EPYC).", "HSE06 levels in VASP, 4 runs (100 atoms): 154 to 302 s each on 16 vCPUs (AMD EPYC, Intel Xeon).", "r²SCAN optical spectrum in VASP, 4 runs (100 atoms): 600 to 1,117 s each on 16 vCPUs (AMD EPYC).", "r²SCAN response to a field in VASP (100 atoms): 9,497 s on 16 vCPUs (AMD EPYC).", "r²SCAN+rVV10 force constants in VASP (100 atoms): 1,255 s on 16 vCPUs (AMD EPYC)."]}